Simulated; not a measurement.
{"formula": "CuP4O11", "space_group": "P-1", "property": "vacancy", "of": {"defect": "P vacancy", "charge": 0}, "method": {"name": "r²SCAN supercell, relaxed in a fixed cell", "program": "dft", "known_error": "In 25 pure metals the vacancy's energy was 0.3 eV from the measured one on average and up to 1.1 eV off, and five vacancies other than O's in compounds with a gap were 0.2 to 1.1 eV too low; no alloy or metallic compound was checked, and of magnetic compounds only two oxides, whose O vacancies were 0.3 and 0.9 eV too high."}, "notes": ["Only the neutral defect was calculated, though in a crystal with a gap a charged one may cost less.", "An element's sites are numbered in the order in which the structure lists them.", "The remaining notes are on the crystal's structure and ground state.", "r²SCAN can choose the wrong magnetic order, or give one to a crystal that really has none."], "caution": "The crystal's structure or ground state is in some doubt; see the notes after the results.", "structure": {"cell": {"a": 9.212, "b": 9.274, "c": 10.53, "alpha": 69.52, "beta": 70.53, "gamma": 89.46}, "sites": [["Cu", "2i", 0.227, 0.2733, 0.4994], ["Cu", "2i", 0.2551, 0.7734, 0.9842], ["P", "2i", 0.0924, 0.2385, 0.0953], ["P", "2i", 0.0937, 0.4528, 0.2514], ["P", "2i", 0.0944, 0.9019, 0.2367], ["P", "2i", 0.2381, 0.5845, 0.6125], ["P", "2i", 0.2554, 0.9195, 0.4371], ["P", "2i", 0.4103, 0.0937, 0.7143], ["P", "2i", 0.4189, 0.2364, 0.9296], ["P", "2i", 0.4503, 0.5808, 0.777], ["O", "2i", 0.0407, 0.7231, 0.9487], ["O", "2i", 0.0559, 0.198, 0.6879], ["O", "2i", 0.0731, 0.0797, 0.2224], ["O", "2i", 0.0788, 0.3522, 0.401], ["O", "2i", 0.0818, 0.5258, 0.7477], ["O", "2i", 0.1538, 0.3566, 0.1462], ["O", "2i", 0.1746, 0.0373, 0.4837], ["O", "2i", 0.1909, 0.6046, 0.1761], ["O", "2i", 0.1934, 0.9114, 0.0897], ["O", "2i", 0.1972, 0.8589, 0.3393], ["O", "2i", 0.2377, 0.24, 0.9611], ["O", "2i", 0.2549, 0.5307, 0.4948], ["O", "2i", 0.2485, 0.7674, 0.5705], ["O", "2i", 0.2924, 0.9581, 0.808], ["O", "2i", 0.3355, 0.6305, 0.8848], ["O", "2i", 0.3658, 0.536, 0.681], ["O", "2i", 0.3793, 0.2203, 0.5969], ["O", "2i", 0.3992, 0.323, 0.3154], ["O", "2i", 0.433, 0.9722, 0.3543], ["O", "2i", 0.4642, 0.1543, 0.0534], ["O", "2i", 0.4708, 0.1743, 0.8036], ["O", "2i", 0.4884, 0.4109, 0.8576]], "relaxed_in": "r²SCAN", "starting_structure": "a measured one from the Crystallography Open Database"}, "values": {"formation_energy_with_its_atom_put_in_its_element_eV": null, "element_as": null, "change_of_net_moment_muB": null}, "ground_state": {"method": "r²SCAN", "program": "dft", "energy_above_hull_meV_per_atom": 0, "magnetic_order": "ferromagnetic", "kind_of_order_is_decided_in_this_method": false}, "notes_on_the_results": {"notes": ["Its energy isn't settled. Of the 85 atoms over 5.0 Å away, it moves 1 by more than the 0.5 Å that is allowed. The largest such move is O's 0.56 Å, so the supercell may be too small for it, or the crystal unstable. In a supercell of 128 atoms that repeats every 11.3 Å, the calculation gave 9.41 eV for the vacancy on P6, against black P (space group Cmce; measured enthalpies usually start from red P or else from white P, which lies higher). The cell's net moment changed by −1.00 μB. A lone vacancy's energy in this crystal may be very different, so nothing here counts as a value. A learned potential (PET-OMat) gave DFT its first guess. 20 further starting structures for DFT, on two of the sites, had a new bond or two between the vacancy's anions, or one anion moved into the empty site. Those gave no clearly lower form.", "The remaining notes are on the crystal's structure and ground state.", "The magnetic order is undecided, since the lowest states are too close to rank with confidence.", "Without a U, the gap in r²SCAN of a compound with moments on an open d shell can be several times too narrow."]}, "run_times": {"this_property": ["The learned potential PET-OMat, relaxations of a supercell with a vacancy (127 atoms, 8 defect positions): 20 min on 16 vCPUs (AMD EPYC).", "r²SCAN relaxation in a fixed cell, 30 runs (4 k-points, spin-polarised): from 62 s (128 atoms, 8 steps) to 11 min (127 atoms, 12 steps) on 16 vCPUs, summing to 2.1 h.", "r²SCAN single point, 31 runs (spin-polarised): from 11 s (64 atoms, 8 k-points) to 3.5 min (127 atoms, 12 k-points) on 16 vCPUs, summing to 38 min.", "Together these used 48 vCPU-hours.", "Its runs, timed or not, include those on the perfect crystal, but not any shared ones behind its element's energy."]}}